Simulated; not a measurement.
{"formula": "MnCrSnO6", "space_group": "P4_2nm", "property": "surface energy and band edges", "of": {"face": "(1 1 0)", "termination": "2 O, with O at 0.13 Å beneath it as cut"}, "method": {"name": "r²SCAN+U (U = 1.7 eV on Mn and 1 eV on Cr) on a slab", "program": "dft", "known_error": "Magnets with a gap are untested, and on ten faces of other crystals ionisation energies were on average 0.8 eV too low in r²SCAN and 0.4 eV off in HSE06, and up to 1.7 and 1.1 too low. No slab in those tests had a U."}, "notes": ["The slab was started in the crystal's magnetic order, and no other was tried at the face.", "The band edges are the crystal's own, and leave out the face's states in the gap.", "The moments are sizes, for each element's outermost atoms, however deep those lie. Each is within a sphere whose radius is about 0.4 of its atom's shortest bond, so a change in that bond at the face changes the value by that alone.", "The cut breaks 3.5 Cr–O (1.90 Å), 3.5 Mn–O (1.90 Å) and 3.5 Sn–O (2.03 Å) bonds per nm², for the two new faces together.", "The slab is bare and stoichiometric. A learned potential (PET-OMat) chose its cut and starting positions, from which r²SCAN+U relaxed it, with its middle held. A reconstruction may have been missed.", "The values leave out spin–orbit coupling.", "The remaining notes are on the crystal's structure and ground state.", "In our tests on oxides, the gap in r²SCAN with a U missed measured ones by 0.5 eV on average, and was about as often too wide as too narrow.", "r²SCAN+U can choose the wrong magnetic order, or give one to a crystal that really has none."], "caution": "Some of these results are doubtful; see the notes after them.", "structure": {"cell": {"a": 4.521, "c": 9.03}, "sites": [["Mn", "2a", 0, 0, 0], ["Cr", "2a", 0, 0, 0.3326], ["Sn", "2a", 0, 0, 0.6639], ["O", "4c", 0.1832, 0.1832, 0.1637], ["O", "4c", 0.2037, 0.2037, 0.49], ["O", "4c", 0.2033, 0.2033, 0.8399]], "relaxed_in": "r²SCAN+U (U = 1.7 eV on Mn and 1 eV on Cr)", "starting_structure": "a calculated one from the Alexandria database", "slab": {"atoms": 216, "thickness_A": 19.2, "surface_cell": {"a": 6.39, "b": 18.06, "gamma": 90.0}}}, "values": {"surface_energy_J_per_m2": 1.0, "ionisation_energy_eV": 7.18, "electron_affinity_eV": 6.29, "gap_at_face_eV": 0.76, "filled_surface_states_above_valence_top_eV": 0.13, "tensile_surface_stress_averaged_over_directions_N_per_m": 0.9, "outer_atoms_move_out_from_slab_middle_A": {"O": -0.07}, "moment_within_spheres_of_topmost_atoms_μB": {"Mn": {"least": 2.48, "greatest": 3.31}, "Cr": {"least": 0.95, "greatest": 1.63}}, "their_moment_within_spheres_in_the_crystal_μB": {"Mn": 2.61, "Cr": 1.75}}, "ground_state": {"method": "r²SCAN+U", "program": "dft", "energy_above_hull_meV_per_atom": 67, "magnetic_order": "antiferromagnetic"}, "notes_on_the_results": {"notes": ["HSE06 wasn't run on this slab, and so gives no band edges, but it gives the crystal a gap of 2.21 eV.", "The surface stress isn't converged with thickness: a thinner slab gives 1.2 N/m.", "In the slab's middle, the orbitals that have a U started from the crystal's own filling. Near its faces they went on from a thinner slab's, which had started from that too. The free atoms were slightly shaken. Some or all of the outer Cr and Mn ions ended in another filling than the crystal's. The outer ions' other fillings weren't searched, and one may lie lower."]}, "run_times": {"this_property": ["The learned potential PET-OMat, first guess at the structure, which DFT may not use (36 atoms): 9 s on 4 vCPUs (AMD EPYC).", "The learned potential PET-OMat, screening and relaxations of candidate slabs, 6 runs: from 9 s (at most 96 atoms) to 5.0 min (at most 200 atoms, 8 faces) on 16 vCPUs, summing to 14 min.", "r²SCAN+U relaxation in a fixed cell, 8 runs (spin-polarised): from 5.0 min (36 atoms, 108 k-points, 6 steps) to 44 min (180 atoms, 9 k-points, cell with vacuum, 7 steps) on 16 vCPUs (Intel Xeon), summing to 3.0 h.", "r²SCAN+U relaxation in a fixed cell (216 atoms, 8 k-points, spin-polarised, cell with vacuum, 10 steps): 18 min on 32 vCPUs (Intel Xeon).", "r²SCAN+U single point, 12 runs (spin-polarised): from 45 s (108 atoms, 4 k-points, cell with vacuum) to 28 min (216 atoms, 10 k-points, cell with vacuum) on 16 vCPUs, summing to 2.0 h.", "r²SCAN+U single point (180 atoms, 36 k-points, spin-polarised, cell with vacuum): 31 min on 32 vCPUs (Intel Xeon).", "r²SCAN+U single point with band energies, 3 runs (spin-polarised): from 20 s (36 atoms, 75 k-points, bands at 1 k-point) to 37 min (216 atoms, 10 k-points, bands at 11 k-points, cell with vacuum) on 16 vCPUs (Intel Xeon), summing to 63 min.", "r²SCAN+U single point with band energies (36 atoms, 32 k-points, bands at 1 k-point, spin-polarised): 50 s on 4 vCPUs (Intel Xeon).", "HSE06 single point with band energies (36 atoms, 32 k-points, bands at 3 k-points, spin-polarised): 88 s on 32 vCPUs (Intel Xeon).", "HSE06 single point, unfinished (108 atoms, 4 k-points, spin-polarised, cell with vacuum): 20 h on 32 vCPUs (Intel Xeon).", "Together these used 768 vCPU-hours.", "These runs were for 4 cuts of its faces together."]}}